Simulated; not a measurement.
{"formula": "Cs3PmSb2O6", "space_group": "P-3m1", "property": "orbital make-up of the electronic states", "method": {"name": "r²SCAN, with Löwdin's projections of the states", "program": "our DFT code", "known_error": "In our tests on 61 crystals, our DFT code and VASP agreed within 0.05 eV on a centre and 1 point on a share nine times in ten, but another choice of orbitals often changes a share by 10 to 60% of itself, and typically moves a centre by 0.1 eV, or by 0.3 for an early metal's d and 0.7 for a metal's p."}, "notes": ["Our DFT code projects the states on free atoms' orbitals, made orthogonal by Löwdin's method, and our own script averages over energy, so counts and shares are approximate.", "A shell's centre is the mean energy of the middle 80% of its filled states, over all its element's atoms, and its marks are the means around their 10% and 90% points. Its count includes its share of the bonds, so a formally empty shell has one too.", "What a shell has below the lowest energy that is counted, as in the 2s bands of N, O and F, is left out, so its count can be short.", "Energies are from the valence-band top, and states are counted down to −12 eV, or −17 for Cs 5p and Sb 5s. A shell may have gaps between its marks, so its centre is a mean and needn't be a level. Weight in a distant band can pull a mark far out, and the centre too.", "The shares of the highest filled and the lowest empty state are means over any states that are degenerate with them. Those within 0.3 eV can differ, since a flatter band nearby can outweigh that state.", "The empty d shell of Cs isn't projected on, so the other atoms' shares take in part of that weight.", "The d shell of Pm is wide enough to take in part of the neighbours' states, so its weight in the filled states can be too high.", "These states are calculated without spin–orbit coupling, which would split Cs 5p and Sb 5p.", "The remaining notes are on the crystal's structure and ground state.", "Pm is calculated as trivalent, with its 4f electrons held in the core, so their moment and levels are left out. Its PAW file is pslibrary's, regenerated with an added f projector that was set by agreement with VASP.", "The gap in r²SCAN is usually too narrow, but the 4f levels that are left out, above all Pr's and Tb's, can really lie inside a wide gap, and make the real one narrower still.", "The ground state's values with spin–orbit coupling are our DFT code's without it, plus the changes that VASP finds in r²SCAN, since our DFT code can't add it with our PAW files that hold 4f electrons in the core."], "caution": "Some of these results are doubtful; see the notes after them.", "structure": {"cell": {"a": 6.336, "c": 7.925}, "sites": [["Cs", "1a", 0, 0, 0], ["Cs", "2d", "1/3", "2/3", 0.329], ["Pm", "1b", 0, 0, 0.5], ["Sb", "2d", "1/3", "2/3", 0.7857], ["O", "6i", 0.1764, 0.8236, 0.6724]], "relaxed_in": "r²SCAN", "starting_structure": "a calculated one from the Alexandria database"}, "values": {"filled_shells": {"Cs 5p": {"electrons_per_atom": 5.9, "centre_eV": -7.36, "lower_mark_eV": -8.0, "upper_mark_eV": -6.5}, "Pm 5d": {"electrons_per_atom": 1.3, "centre_eV": -2.83, "lower_mark_eV": -6.6, "upper_mark_eV": -1.0}, "Sb 5s": {"electrons_per_atom": 1.3, "centre_eV": -6.4, "lower_mark_eV": -7.9, "upper_mark_eV": -0.5}, "Sb 5p": {"electrons_per_atom": 1.8, "centre_eV": -2.97, "lower_mark_eV": -5.0, "upper_mark_eV": -0.6}, "O 2p": {"electrons_per_atom": 5.1, "centre_eV": -1.98, "lower_mark_eV": -4.7, "upper_mark_eV": -0.8}}, "shares_within_0.3_eV_of_the_valence_band_top_percent": {"O 2p": 63, "Sb 5p": 16, "Sb 5s": 13, "Pm 5d": 1, "the rest": 7}, "shares_within_0.3_eV_of_the_conduction_band_bottom_percent": {"Sb 5p": 38, "O 2p": 14, "Pm 5d": 3, "Sb 5s": 1, "the rest": 44}, "shares_of_the_highest_filled_state_percent": {"O 2p": 62, "Sb 5p": 17, "Sb 5s": 16, "the rest": 5}, "shares_of_the_lowest_empty_state_percent": {"Sb 5p": 45, "O 2p": 15, "the rest": 40}}, "ground_state": {"method": "r²SCAN", "program": "our DFT code", "energy_above_hull_meV_per_atom": 0, "magnetic_order_without_4f_moments": "none"}, "notes_on_the_results": {"notes": ["The highest energy at which Cs 5p holds most of the states is −6.79 eV, and the next band begins 2.70 eV above that.", "The rest of the states lies in shells that aren't named, such as most elements' outer s, or in no orbital, as between the atoms. At the conduction-band bottom it is so large that the named shells are a poor description. Most metals' empty p shells aren't projected on, so their neighbours' counts and shares take in part of that weight."]}, "run_times": {"this_property": ["Our DFT code, r²SCAN single point with density of states (12 atoms, 100 k-points, 700-point k-mesh for the density of states): 11 s on 16 vCPUs (AMD EPYC)."]}}